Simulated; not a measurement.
{"formula": "Mn2B", "space_group": "I4/mcm", "property": "phonon spectrum", "method": {"name": "harmonic phonons by finite displacements in r²SCAN", "program": "Our DFT code for the forces and phonopy 4.13 for the dynamical matrices, with our own scripts for the force constants, their interpolation and the sums", "known_error": "In our tests of r²SCAN, 11 of 136 crystals with a measured structure had an imaginary mode, and in 7 crystals whose lowest mode was at 20i to 73i cm⁻¹, VASP's lay within 9 cm⁻¹ of it. Those tests had phonopy's usual interpolation, and not this one, which hasn't been tested against measurement. It's least sure for the softest sound waves, which it can make too stiff or too soft, above all in layers, chains or molecules."}, "notes": ["The force constants are from frozen waves at 18 distinct wavevectors, on a superlattice that is at least 16 Å across.", "Its magnetic state has less symmetry than its space group, as has any distortion that comes with it, which can split modes, and where it makes two kinds of one named point, the softer is listed.", "The electrons are smeared by 0.15 eV, which weakens any anomaly that comes from the Fermi surface.", "The zone's boundary is listed only where a wave doubles the cell.", "The forces are those of its calculated ferrimagnetic order at 0 K.", "The k-points can move a metal's low modes far: in our tests a denser mesh raised one by half in one metal, and made a large imaginary one real in another.", "A negative frequency is an imaginary one.", "Wavevectors q are in the reciprocal axes of the conventional cell. After ≡ comes the shortest equivalent one.", "The remaining notes are on the crystal's structure and ground state.", "r²SCAN can give a metal moments that are too large, or that the real one lacks, and can choose the wrong order."], "caution": "Some of these results are doubtful; see the notes after them.", "structure": {"cell": {"a": 5.097, "c": 4.229}, "sites": [["Mn", "8h", 0.1625, 0.6625, 0], ["B", "4a", 0, 0, 0.25]], "relaxed_in": "r²SCAN", "starting_structure": "a measured one from the Crystallography Open Database"}, "values": {"has_imaginary_modes": true, "most_imaginary_frequency_cm-1": -67, "most_imaginary_at": "q = (1/4, 1/4, 0)", "highest_frequency_cm-1": 620, "optical_frequencies_at_gamma_cm-1": [155, 185, 265, 267, 272, 289, 300, 310, 313, 354, 458, 469, 564, 619, 620], "frequencies_at_zone_boundary_cm-1": {"q = (1/2, 1/2, 0)": [107, 164, 195, 195, 218, 224, 244, 253, 295, 301, 311, 326, 381, 461, 544, 564, 595, 611], "q = (1/2, 0, 1/2)": [173, 182, 220, 225, 243, 246, 250, 262, 295, 299, 315, 323, 438, 448, 566, 570, 604, 608], "q = (0, 0, 1) ≡ (1, 0, 0)": [178, 211, 233, 237, 237, 251, 256, 258, 306, 311, 324, 354, 391, 472, 562, 570, 588, 604]}, "dispersion_cm-1": {"(ζ, 0, 0)": {"ζ = 0": [0, 0, 0, 155, 185, 265, 267, 272, 289, 300, 310, 313, 354, 458, 469, 564, 619, 620], "ζ = 1/4*": [82, 82, 119, 157, 204, 256, 263, 263, 290, 304, 316, 319, 366, 469, 499, 568, 614, 618], "ζ = 1/2": [141, 154, 169, 220, 238, 250, 251, 266, 287, 310, 318, 333, 394, 469, 548, 577, 595, 612], "ζ = 3/4*": [166, 201, 217, 234, 237, 246, 254, 271, 300, 312, 319, 348, 397, 471, 565, 573, 586, 606], "ζ = 1": [178, 211, 233, 237, 237, 251, 256, 258, 306, 311, 324, 354, 391, 472, 562, 570, 588, 604]}, "(ζ, ζ, 0)": {"ζ = 0": [0, 0, 0, 155, 185, 265, 267, 272, 289, 300, 310, 313, 354, 458, 469, 564, 619, 620], "ζ = 1/8*": [46, 59, 87, 151, 173, 258, 265, 267, 287, 304, 309, 314, 343, 468, 472, 564, 617, 619], "ζ = 1/4": [-67, 115, 129, 163, 174, 253, 258, 267, 280, 305, 313, 315, 350, 464, 495, 565, 610, 615], "ζ = 7/24*": [-68, 132, 141, 169, 189, 250, 253, 268, 278, 304, 315, 316, 357, 463, 504, 565, 607, 614], "ζ = 3/8*": [55, 162, 164, 178, 218, 240, 240, 265, 282, 302, 314, 322, 371, 462, 524, 564, 601, 612], "ζ = 1/2": [107, 164, 195, 195, 218, 224, 244, 253, 295, 301, 311, 326, 381, 461, 544, 564, 595, 611]}, "(0, 0, ζ)": {"ζ = 0": [0, 0, 0, 155, 185, 265, 267, 272, 289, 300, 310, 313, 354, 458, 469, 564, 619, 620], "ζ = 1/4*": [91, 100, 135, 196, 222, 253, 262, 266, 286, 293, 317, 322, 394, 469, 531, 565, 613, 618], "ζ = 1/2": [162, 182, 225, 244, 246, 247, 255, 256, 272, 293, 300, 330, 439, 450, 568, 568, 596, 614], "ζ = 3/4*": [201, 206, 231, 232, 235, 254, 260, 262, 280, 303, 326, 335, 410, 468, 568, 572, 585, 607], "ζ = 1": [178, 211, 233, 237, 237, 251, 256, 258, 306, 311, 324, 354, 391, 472, 562, 570, 588, 604]}}, "density_of_states": {"bin_width_cm-1": 40, "percent_of_modes": [0, 0, 1, 3, 10, 13, 18, 15, 6, 2, 3, 6, 0, 3, 11, 9], "percent_imaginary": "<0.1"}, "mean_frequency_cm-1": null, "zero_point_energy_meV_per_atom": null, "vibrational_entropy_J_per_K_mol_atoms": null, "isochoric_heat_capacity_J_per_K_mol_atoms": null}, "ground_state": {"method": "r²SCAN", "program": "our DFT code", "energy_above_hull_meV_per_atom": 40, "magnetic_order": "ferrimagnetic"}, "notes_on_the_results": {"notes": ["For the interpolation, each force constant is shared among its pair's periodic images, with weights that fall as the seventh power of their distance, and the shares are then adjusted to meet Born and Huang's conditions of rotational invariance and zero stress. That leaves the modes at the superlattice's own wavevectors as they were calculated.", "The imaginary modes weren't calculated again with more k-points, although too few can make one where the bands are steep.", "There are imaginary modes at 1 of the 18 wavevectors that were calculated. The lowest calculated mode is 67i cm⁻¹ at q = (1/4, 1/4, 0). It has 99% of its kinetic energy on Mn, and moves the atoms mostly perpendicular to c. Mn moves furthest. So in r²SCAN the crystal would distort at 0 K, but that functional can invent such a mode in a magnetic metal. In our test it gave a stable ferromagnet (hcp Co) a mode of about 250i cm⁻¹ in two codes, where PBEsol has a real one at 266 cm⁻¹.", "The sums over the modes don't count as values, since they need every mode to be real. With every imaginary mode taken as a real one of the same size, the sums over the zone give a mean frequency of 343 cm⁻¹, a zero-point energy of 63.8 meV per atom, and at 298 K an entropy of 17.8 and a heat capacity of 19.6 J/(K·mol of atoms).", "The dispersion's lines are in the reciprocal axes of the conventional cell, and run from Γ up to the wave that doubles the primitive cell. A point with * is interpolated, which is least sure for the lowest branches, and can make a real mode imaginary, or an imaginary one real. A mode with * that lies below the lowest calculated one may be the interpolation's own error. The moments make some equivalent directions unlike. Each line is only one of those, and its indices don't say which.", "The remaining notes are on the crystal's structure and ground state.", "In its magnetic order, a distortion strains the crystal by up to 1.0% and shifts atoms by up to 0.01 Å, which is averaged out in the structure that is given."]}, "run_times": {"this_property": ["Our DFT code, r²SCAN single point (6 atoms, 12×12×12 k-mesh, spin-polarised): 61 s on 4 vCPUs (AMD EPYC).", "Our DFT code, r²SCAN single point, 186 runs (spin-polarised): from 37 s (6 atoms, 12×12×12 k-mesh) to 7.1 min (24 atoms, 432 k-points) on 16 vCPUs, summing to 11 h.", "phonopy, phonon spectrum and thermal properties from given force constants (6 atoms): 3 s on 4 vCPUs (AMD EPYC).", "phonopy, phonon spectrum and thermal properties from given force constants (6 atoms): 3 s on 1 vCPU (Intel Xeon).", "phonopy, phonon density of states from given force constants (6 atoms): 1 s on 1 vCPU (Intel Xeon).", "phonopy, phonon dispersion from given force constants (6 atoms): 1 s on 1 vCPU (Intel Xeon).", "Together these used 181 vCPU-hours."]}}